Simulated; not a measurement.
{"formula": "Mg2Co2Si", "space_group": "P4/mbm", "property": "plasma frequency and Fermi velocity", "method": {"name": "r²SCAN", "program": "The DFT code and BoltzTraP2 26.3.1", "known_error": "In our tests on 28 metals, its plasma frequencies missed the measured ones by 13% in the median and were mostly too high, most of all in the magnets Fe and FeSn, at 1.7 and 2.6 times the measured."}, "notes": ["BoltzTraP2 interpolated the bands from 3179 irreducible k-points. The sums over the Fermi surface are at 300 K, without spin–orbit coupling. The plasma frequency is Drude's, unscreened. All electrons are taken to have one mean free path λ, which isn't calculated. Correlations that make electrons heavier are left out.", "These are the figures of the magnetic order that is given, and can change much with that order.", "The remaining notes are on the crystal's structure and ground state.", "r²SCAN puts the magnetic metals Cr, Fe and Co too low in energy beside many of their compounds, so one that has been made can seem unstable, most of all where that element is among its competing phases.", "r²SCAN can give a metal moments that are too large, or that the real one lacks, and can choose the wrong order."], "structure": {"cell": {"a": 5.79, "c": 4.258}, "sites": [["Mg", "4g", 0.1708, 0.6708, 0], ["Co", "4h", 0.3624, 0.8624, 0.5], ["Si", "2b", 0, 0, 0.5]], "relaxed_in": "r²SCAN", "starting_structure": "a calculated one from the Alexandria database"}, "values": {"plasma_frequency_eV": 1.82, "rms_fermi_velocity_1e5_m_per_s": 1.62, "resistivity_times_mean_free_path_1e-16_ohm_m2": 27.8, "lowest_plasma_frequency_eV": 1.43, "highest_plasma_frequency_eV": 1.98, "resistivity_times_mean_free_path_along_best_axis_1e-16_ohm_m2": 23.2, "resistivity_times_mean_free_path_along_worst_axis_1e-16_ohm_m2": 46.1}, "ground_state": {"method": "r²SCAN", "program": "dft", "energy_above_hull_meV_per_atom": 101, "magnetic_order": "antiferromagnetic"}, "notes_on_the_results": {"notes": ["The plasma frequency is 1.98 eV in the ab plane and 1.43 along c, with a root mean square of 1.82. On their own k-mesh, these sums have 0.68 states per eV and atom at the Fermi level.", "The resistivity times λ is 23.2 × 10⁻¹⁶ Ω m² in the ab plane and 46.1 along c, with a harmonic mean of 27.8."]}, "run_times": {"this_property": ["r²SCAN single point with band energies, 21 runs (20 atoms, 288 k-points, spin-polarised): from 25 s (bands at 189 k-points) to 98 s (bands at 320 k-points) on 16 vCPUs (AMD EPYC), summing to 20 min.", "BoltzTraP2, band interpolation and Boltzmann transport, 5 runs (20 atoms, 16 bands): from 4 s (39 irreducible k-points) to 15 s (1,152 irreducible k-points) on 4 vCPUs (AMD EPYC), summing to 34 s.", "BoltzTraP2, band interpolation and Boltzmann transport (20 atoms, 16 bands, 3,179 irreducible k-points): 64 s on 32 vCPUs (AMD EPYC).", "Together these used 5.8 vCPU-hours."]}}